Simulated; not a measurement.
{"formula": "Sr2UO2N2", "space_group": "I4/mmm", "property": "band gap", "method": {"name": "HSE06, without phonons or spin–orbit coupling, but for the values that name the coupling", "program": "dft", "known_error": "In our three tests on gaps that end in an empty f level, HSE06 without spin–orbit coupling lay 0 to 1.1 eV above the measured optical gap."}, "notes": ["The change that spin–orbit coupling makes to the gap is from HSE06 made self-consistent with it.", "Coordinates of k are in the reciprocal axes of the conventional cell.", "The remaining notes are on the crystal's structure and ground state.", "In our tests against measurement, r²SCAN bound U₂N₃ too strongly, by 0.12 to 0.15 eV per atom, though it had UN's formation energy right."], "values": {"band_gap_eV": 2.22, "gap_type": "direct", "valence_top_at": "zone-boundary point k = (0.5, 0.5, 0)", "conduction_bottom_at": "zone-boundary point k = (0.5, 0.5, 0)", "least_direct_gap_eV": 2.22, "band_gap_with_spin_orbit_eV": 1.9, "least_direct_gap_with_spin_orbit_eV": 1.9}, "structure": {"cell": {"a": 4.227, "c": 12.993}, "sites": [["Sr", "4e", 0, 0, 0.3535], ["U", "2a", 0, 0, 0], ["O", "4e", 0, 0, 0.168], ["N", "4c", 0, 0.5, 0]], "relaxed_in": "r²SCAN", "starting_structure": "a calculated one from the Alexandria database"}, "ground_state": {"method": "r²SCAN", "program": "dft", "energy_above_hull_meV_per_atom": 30, "band_gap_eV": 1.27, "band_gap_with_spin_orbit_eV": 0.86, "magnetic_order": "none"}, "run_times": {"this_property": ["HSE06 single point with band energies (7 atoms, 147 k-points, bands at 4 k-points): 40 s on 16 vCPUs (Intel Xeon).", "HSE06 single point (7 atoms, 32 k-points): 10 s on 16 vCPUs (Intel Xeon).", "HSE06+SOC single point (7 atoms, 32 k-points): 21 s on 16 vCPUs (AMD EPYC).", "Together these used 19 vCPU-minutes."]}}